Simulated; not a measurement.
{"formula": "BaCu4S3", "space_group": "Pnma", "property": "refractive index and optical absorption", "method": {"name": "r²SCAN by independent particles, moved to HSE06's gap, without excitons, local fields, phonons or spin–orbit coupling", "program": "dft", "known_error": "In our tests on 54 crystals with direct gaps over 1.2 eV, it missed the refractive index measured below the gap by 3% on average, while Abbe numbers were about a quarter too high, and absorption near the edge was often only half the measured."}, "notes": ["The onsets share the error of HSE06's gap. In our tests on 80 compounds of Cu or Ag, HSE06 missed the measured gap by 0.35 eV on average, and was usually too narrow.", "The remaining notes are on the crystal's structure and ground state.", "r²SCAN puts Cu's and Ag's filled d levels too high, so such a compound's gap is typically 0.6 to 1.1 eV too narrow, and can close."], "caution": "Some of these results are doubtful; see the notes after them.", "values": {"refractive_index_at_long_wavelengths": 2.79, "electronic_permittivity": 7.76, "refractive_index_at_589_nm": 3.22, "refractive_index_at_589_nm_by_polarisation": {"along a": 3.3, "along b": 3.34, "along c": 3.01}, "birefringence_at_long_wavelengths": 0.176, "birefringence_at_589_nm": 0.323, "abbe_number": null, "onset_of_direct_absorption_at_1_per_μm_eV": 2.1, "onset_above_band_gap_eV": 0.42, "onset_of_direct_absorption_at_10_per_μm_eV": 2.7, "direct_absorption_at_589_nm_per_μm": 1.0, "efficiency_of_an_ideal_solar_cell_0.5_μm_thick_by_direct_absorption_percent": 15.5}, "structure": {"cell": {"a": 10.302, "b": 4.007, "c": 14.156}, "sites": [["Ba", "4c", 0.2446, 0.25, 0.0004], ["Cu", "4c", 0.0344, 0.25, 0.3587], ["Cu", "4c", 0.185, 0.25, 0.748], ["Cu", "4c", 0.4355, 0.25, 0.7528], ["Cu", "4c", 0.4684, 0.25, 0.3496], ["S", "4c", 0.0599, 0.25, 0.6105], ["S", "4c", 0.248, 0.25, 0.3144], ["S", "4c", 0.4492, 0.25, 0.5983]], "relaxed_in": "r²SCAN", "starting_structure": "a measured one from the Crystallography Open Database"}, "ground_state": {"method": "r²SCAN", "program": "dft", "energy_above_hull_meV_per_atom": 10, "magnetic_order": "none"}, "notes_on_the_results": {"notes": ["Every transition is moved up by 0.74 eV, which makes the least direct gap 1.68 eV, as in HSE06. That is also its band gap.", "The transition across r²SCAN's least direct gap, at Γ, is forbidden or nearly so: its Kane energy 2|p|²/m is under 0.01 eV. The first transition at that point whose mean Kane energy is 1 eV or more lies 0.41 eV higher.", "Direct absorption that is under 1 per μm, but can still matter in a thick piece, begins at the least direct gap of 1.68 eV.", "Some polarisation reaches 1 per μm at 2.09 eV, and at 2.31 eV all of them do, a spread of 0.22 eV. By axis, it is first reached at 2.09 eV along a, 2.09 eV along b and 2.31 eV along c.", "Up to 9 eV, the mean ε₂, smoothed by 0.1 eV, has peaks of 9.1 at 3.3 eV, 8.2 at 4.8 eV and 6.9 at 8.1 eV.", "Light of 589 nm lies above the direct gap, so the index there is the real part of a complex one, which we haven't tested and which can change fast with the wavelength. The mean index rises by 0.4498 from 656 to 486 nm, for an Abbe number of 4.9, which doesn't count, since the crystal absorbs at or near those wavelengths.", "Sunlight (AM1.5G) offers 23.1 mA/cm² above the band gap of 1.68 eV, of which a film 500 nm thick on a mirror, with no reflection at its front, absorbs 12.4. With only the radiative loss of a perfect absorber with that gap, a film's efficiency would be 15.5%.", "The remaining notes are on the crystal's structure and ground state.", "The crystal's relaxation moved far from the starting structure.", "Its cell's c ends 7% longer than in the measured structure from which it began, which is beyond the usual error."]}, "run_times": {"this_property": ["HSE06 single point with band energies (32 atoms, 32 k-points, bands at 1 k-point): 76 s on 32 vCPUs (AMD EPYC).", "r²SCAN single point with independent-particle optics (32 atoms, 60 k-points, 30-point k-mesh for the optics, 343 bands, k·p interpolation between the k-points): 76 s on 16 vCPUs (AMD EPYC).", "r²SCAN single point with independent-particle optics (32 atoms, 60 k-points, 1 k-point for the optics, 64 empty bands): 43 s on 16 vCPUs (AMD EPYC).", "Together these used 72 vCPU-minutes."]}}